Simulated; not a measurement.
{"formula": "K2CoWO2(PO4)2", "space_group": "P4_12_12", "property": "Bader charges", "method": {"name": "r²SCAN+U (U = 2.3 eV on Co and 3 eV on W), with Bader's analysis of the density", "program": "our DFT code", "known_error": "In our tests on over 100 crystals, our DFT code's and VASP's mean charges of an element differed by 0.01 e in the median, and by about 0.3 e at most, in perchlorates, where our DFT code's match a calculation with all the electrons."}, "notes": ["Sites are numbered by element in the order of the structure's list, and are given only where an element's atoms differ by 0.05 e or more.", "A Bader charge is not an oxidation state: in a salt it's usually smaller, and in an alloy it also counts how the atoms share the space.", "Our own script averages the atoms' charges, and gives any maximum of the density on a bond between two like atoms of a non-metal or metalloid to those atoms.", "The values leave out spin–orbit coupling.", "The remaining notes are on the crystal's structure and ground state.", "In our tests on oxides, the gap in r²SCAN with a U missed measured ones by 0.5 eV on average, and was about as often too wide as too narrow.", "With spin–orbit coupling a gap in r²SCAN+U is usually too narrow, so it needn't be nearer the real one than the gap without.", "r²SCAN+U can choose the wrong magnetic order, or give one to a crystal that really has none."], "caution": "The crystal's structure or ground state is in some doubt; see the notes after the results.", "structure": {"cell": {"a": 9.219, "c": 10.757}, "sites": [["K", "8b", -0.0019, 0.2862, 0.2095], ["Co", "4a", 0.8635, 0.8635, 0], ["W", "4a", 0.3884, 0.3884, 0], ["P", "8b", 0.1708, 0.6763, 0.0038], ["O", "8b", 0.0021, 0.0446, 0.6312], ["O", "8b", 0.0085, 0.682, 0.9838], ["O", "8b", 0.0143, 0.2817, 0.7772], ["O", "8b", 0.2199, 0.7583, 0.1224], ["O", "8b", 0.2386, 0.2452, 0.6437]], "relaxed_in": "r²SCAN+U (U = 2.3 eV on Co and 3 eV on W)", "starting_structure": "a calculated one from the Materials Project"}, "values": {"mean_charges_e": {"K": 0.89, "Co": 1.5, "W": 3.21, "P": 3.88, "O": -1.42}, "charges_of_unlike_sites_e": {"O1": -1.06, "O2": -1.55, "O3": -1.45, "O4": -1.51, "O5": -1.55}, "mean_basin_volumes_Å3": {"K": 20.0, "Co": 9.1, "W": 8.8, "P": 2.8, "O": 15.6}}, "ground_state": {"method": "r²SCAN+U", "program": "our DFT code", "energy_above_hull_meV_per_atom": 0, "magnetic_order": "antiferromagnetic", "kind_of_order_is_decided_in_this_method": false}, "notes_on_the_results": {"notes": ["The basins leave out 4% of the cell, where the density is under 0.001 electrons per bohr³.", "The remaining notes are on the crystal's structure and ground state.", "The magnetic order is undecided, since the lowest states are too close to rank with confidence.", "The ground state's band edges weren't searched for again with spin–orbit coupling, so its gap with that may be too wide."]}, "run_times": {"this_property": ["Our DFT code, r²SCAN+U single point with Bader charges (64 atoms, 54 k-points, spin-polarised): 8.3 min on 16 vCPUs (AMD EPYC)."]}}